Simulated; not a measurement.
{"material": "amorphous Zn₇₂Sn₁₈Hf₁₀ oxide", "family": "amorphous oxide semiconductors", "design": {"base": "Zn", "second": "Hf", "second_percent": 10, "third": "Sn", "third_percent": 18, "fourth": null, "fourth_percent": 0}, "nominal_atomic_percent": {"Hf": 4.39, "O": 56.14, "Sn": 7.89, "Zn": 31.58}, "method": "One cell of this glass, which learned potentials quenched from the melt and DFT then relaxed. One cell's values scatter about the glass's. Springs kept the hot anions from pairing. So fast a quench leaves more disorder than a real glass has, and the composition may really crystallise or unmix. VASP then calculated the cells in r²SCAN+rVV10 at one k-point, without spin. A cell counts as relaxed if no force is over 0.15 eV/Å. A learned potential proposes how the ions follow a strain or a field, and directions in which it slides are pinned. That can leave one cell's modulus a fifth too high. The moduli are Voigt's averages, an upper bound. Neighbours are counted within 1.32 times the cation's usual distance to its three nearest anions, and their means are over the cations. The mean bond length averages each kind of bond's median. The formation energy is from the elements' crystals and molecules, whose runs had their own cutoff and k-meshes, with no correction. The electrons' responses are plain r²SCAN's. ε∞ is from our DFT code, by perturbation theory on a 3×3×3 mesh, with the cells as VASP had relaxed them. The ions' part of κ is VASP's, with Born charges from a finite field at one k-point. The spectrum is VASP's, of independent electrons on a 3×3×3 mesh, with the empty bands raised by HSE06's shift. Tauc's line is fitted where α is 30,000 to 200,000 per cm, and no gap is given where it ends well below the cells' lowest transitions. The index is at 633 nm, from our DFT code's ε∞, with that spectrum's dispersion.", "check_against_measurements": {"summary": "Against measurements on dense films and bulk glasses of oxides and oxynitrides, this method's mean error, and its root-mean-square error in a change, were: density 1% low and 5% (45 cases); Young's modulus 18% low and 21% (29 cases); index 1% high and 3% (34 cases); dielectric constant κ 3% low and 37% (76 cases); Tauc gap 13% low and 23% (31 cases, and 1 with no value). Over amorphous materials of all sorts, they were 1% high and 2% for 50 bond lengths, and 1% high and 13% for 53 coordination numbers. No formation energy or thermal conductivity was compared. Those cases had ε∞ from VASP's finite field at one k-point, so the index and κ with our DFT code's ε∞ haven't been compared with measurements.", "properties": {"density": {"bar": "met", "least_change_taken_as_resolved": "12%"}, "Young's modulus": {"bar": "missed, with an error in a change of 21% (23% among films), against a bar of 11% and 64% for predicting no change", "least_change_taken_as_resolved": "26%"}, "refractive index": {"bar": "missed, with an error in a change of 4.1% among films, against a bar of 3.5% and 19% for predicting no change", "least_change_taken_as_resolved": "7%"}, "dielectric constant κ": {"bar": "missed, with an error in a change of 37% (45% among films), against a bar of 15% and 90% for predicting no change", "least_change_taken_as_resolved": "57%"}, "mean bond length": {"bar": "missed, with an error in a change of 2.7% among films, against a bar of 2% and 22% for predicting no change", "least_change_taken_as_resolved": "4%"}, "mean coordination number": {"bar": "missed, with an error in a change of 13% (15% among films), against a bar of 10% and 69% for predicting no change", "least_change_taken_as_resolved": "17%"}}}, "atoms_in_the_cell": {"Hf": 5, "O": 55, "Sn": 7, "Zn": 31}, "density_g_per_cm3": 6.216, "youngs_modulus_gpa": 101.926, "mean_coordination": 4.698, "mean_bond_length_angstrom": 2.018, "formation_energy_ev_per_atom": -1.908, "static_dielectric_constant": 12.681, "refractive_index": 2.053, "bulk_modulus_gpa": 106.699, "shear_modulus_gpa": 38.01, "electronic_dielectric_constant": 4.041, "hse06_gap_between_levels_at_gamma_ev": 2.775, "failures": [], "structure_from_the_learned_potential": {"cubic_cell_side_angstrom": 10.757, "positions_angstrom": {"Hf": [[6.369, 3.105, 9.845], [8.296, 4.088, 1.349], [0.551, 1.756, 1.726], [1.891, 6.666, 7.614], [6.618, 0.815, 7.352]], "O": [[9.796, 2.932, 2.142], [1.967, 3.014, 1.045], [8.511, 4.693, 7.291], [6.27, 6.099, 6.998], [10.678, 7.901, 0.429], [9.314, 5.671, 1.96], [10.652, 1.421, 10.596], [2.311, 0.798, 2.981], [3.739, 7.726, 10.254], [3.075, 2.361, 6.172], [4.851, 2.619, 0.276], [6.896, 9.829, 8.19], [7.923, 0.343, 3.075], [4.916, 6.912, 2.307], [0.205, 8.121, 3.412], [6.401, 2.761, 5.833], [7.027, 5.807, 4.417], [3.181, 9.166, 4.093], [8.437, 8.207, 5.609], [0.037, 2.716, 7.539], [1.237, 8.411, 8.69], [3.779, 7.794, 7.124], [1.801, 0.306, 7.861], [7.171, 3.388, 2.988], [3.041, 5.17, 8.342], [5.366, 1.448, 3.648], [2.427, 9.07, 1.541], [1.127, 7.923, 6.095], [7.881, 1.86, 8.634], [5.728, 5.078, 9.415], [6.362, 4.876, 1.188], [1.291, 3.19, 3.632], [4.743, 0.098, 6.659], [8.469, 7.574, 8.765], [5.348, 2.162, 8.331], [5.378, 10.045, 1.725], [7.667, 0.347, 5.681], [3.405, 5.132, 0.734], [9.968, 5.56, 4.697], [10.665, 10.631, 2.189], [8.243, 10.101, 0.22], [9.823, 10.42, 7.44], [9.258, 2.461, 4.987], [1.866, 6.133, 2.888], [4.287, 3.975, 3.424], [2.529, 2.583, 8.887], [0.811, 0.02, 5.2], [6.454, 7.614, 0.153], [8.133, 8.328, 2.735], [8.295, 4.229, 10.044], [1.502, 5.307, 6.116], [5.891, 8.834, 4.62], [0.21, 5.864, 8.401], [4.07, 10.505, 9.448], [7.455, 2.102, 0.562]], "Sn": [[2.569, 4.31, 2.454], [3.606, 1.15, 7.976], [7.459, 1.915, 4.271], [7.75, 9.551, 4.322], [1.311, 9.775, 3.356], [5.028, 6.228, 0.279], [0.822, 9.627, 6.988]], "Zn": [[6.949, 0.376, 1.356], [0.872, 6.633, 4.629], [1.767, 8.341, 10.6], [3.993, 9.722, 0.441], [8.51, 8.954, 7.374], [10.201, 5.286, 6.632], [5.39, 2.741, 2.092], [3.218, 3.571, 10.336], [6.308, 8.279, 1.995], [4.202, 10.715, 3.194], [1.959, 3.717, 7.236], [10.21, 3.804, 3.962], [1.909, 1.671, 4.763], [7.333, 8.845, 9.817], [3.225, 7.656, 2.716], [6.553, 7.306, 5.604], [4.684, 5.711, 7.783], [7.547, 5.861, 8.61], [8.824, 1.003, 10.17], [4.156, 8.805, 8.644], [7.156, 4.569, 5.949], [0.815, 1.618, 8.983], [8.672, 6.577, 3.652], [9.962, 1.322, 6.337], [4.587, 2.689, 5.013], [4.276, 9.13, 5.738], [9.514, 9.229, 1.445], [0.161, 6.745, 1.953], [5.796, 5.275, 3.091], [10.17, 7.176, 9.502], [9.262, 3.406, 8.515]]}}, "structure_relaxed_by_dft": {"cubic_cell_side_angstrom": 10.734, "positions_angstrom": {"Hf": [[6.315, 3.089, 9.831], [8.266, 4.066, 1.342], [0.551, 1.768, 1.759], [1.972, 6.694, 7.608], [6.548, 0.794, 7.34]], "O": [[9.736, 2.905, 2.158], [1.93, 3.038, 1.019], [8.492, 4.688, 7.278], [6.259, 6.102, 6.983], [10.684, 7.87, 0.423], [9.279, 5.645, 1.99], [10.623, 1.438, 10.603], [2.304, 0.798, 2.976], [3.83, 7.749, 10.139], [3.032, 2.36, 6.166], [4.789, 2.626, 0.268], [6.676, 9.672, 8.153], [7.896, 0.344, 3.075], [4.919, 6.89, 2.288], [0.195, 8.1, 3.416], [6.372, 2.731, 5.847], [7.001, 5.784, 4.402], [3.161, 9.128, 4.062], [8.409, 8.154, 5.57], [0.013, 2.686, 7.51], [1.174, 8.371, 8.674], [3.811, 7.813, 7.135], [1.755, 0.294, 7.876], [7.125, 3.38, 2.98], [3.045, 5.155, 8.382], [5.334, 1.435, 3.652], [2.434, 9.051, 1.502], [1.157, 7.914, 6.087], [7.825, 1.788, 8.621], [5.727, 5.053, 9.379], [6.324, 4.822, 1.151], [1.257, 3.17, 3.595], [4.689, 0.12, 6.614], [8.476, 7.537, 8.734], [5.308, 2.174, 8.293], [5.365, 10.003, 1.7], [7.622, 0.326, 5.693], [3.373, 5.168, 0.725], [9.965, 5.555, 4.733], [10.63, 10.611, 2.195], [8.241, 10.076, 0.222], [9.738, 10.355, 7.416], [9.209, 2.448, 4.98], [1.856, 6.125, 2.881], [4.257, 3.963, 3.43], [2.483, 2.592, 8.86], [0.78, 0.014, 5.195], [6.509, 7.555, 0.162], [8.133, 8.309, 2.728], [8.267, 4.185, 10.012], [1.615, 5.344, 6.095], [5.865, 8.837, 4.586], [0.262, 5.824, 8.367], [4.1, 10.511, 9.393], [7.408, 2.088, 0.573]], "Sn": [[2.555, 4.308, 2.437], [3.555, 1.152, 7.964], [7.414, 1.907, 4.268], [7.738, 9.528, 4.311], [1.306, 9.749, 3.343], [5.025, 6.225, 0.256], [0.785, 9.603, 6.983]], "Zn": [[6.928, 0.361, 1.354], [0.911, 6.612, 4.628], [1.804, 8.353, 10.53], [4.003, 9.692, 0.377], [8.42, 8.888, 7.341], [10.182, 5.345, 6.649], [5.341, 2.724, 2.088], [3.161, 3.641, 10.269], [6.313, 8.252, 1.991], [4.203, 10.665, 3.177], [1.916, 3.729, 7.223], [10.156, 3.806, 3.962], [1.878, 1.671, 4.761], [7.388, 8.802, 9.815], [3.223, 7.628, 2.68], [6.467, 7.28, 5.558], [4.682, 5.66, 7.758], [7.542, 5.829, 8.614], [8.804, 1.021, 10.183], [4.607, 8.833, 8.564], [7.145, 4.554, 5.934], [0.787, 1.621, 8.986], [8.664, 6.58, 3.695], [9.915, 1.295, 6.314], [4.55, 2.683, 5.024], [4.223, 9.116, 5.712], [9.52, 9.186, 1.434], [0.141, 6.72, 1.951], [5.79, 5.24, 3.066], [10.204, 7.173, 9.446], [9.209, 3.362, 8.469]]}}, "run_times": ["r²SCAN response to a field in our DFT code, 4 runs (98 atoms): 30 to 44 s each on one H100."]}